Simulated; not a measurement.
{"series": "H2O* + F* → HF* + OH* on Ir(211)", "what_changes": "the layer that covers the face", "about": "These values are gathered from the members' own records, and the series may have further members that aren't given here. A pair of members is compared in the methods that have both. The methods disagree on it if two put it in opposite orders, each by more than any stated margin, and it's otherwise too close to tell if one is within that margin. Signs are counted likewise. A percentage is null where the mean size is within the margin. Agreement between methods doesn't show that they're right.", "quantities": [{"quantity": "the top above the reactants, in eV", "methods_and_checks": ["Plane-wave PAW DFT. rev-vdW-DF2 made the structures and vibrations, from starts that learned potentials proposed, and r²SCAN+rVV10, optB88-vdW and RPBE are single points on those structures. optB88-vdW is close kin to rev-vdW-DF2, so their agreement shows little. RPBE has no dispersion, so it binds large fragments too weakly, to the slab and to each other. A star marks what is adsorbed. Energies are electronic, with no zero-point energy unless they say so. PET-MAD ran with D3 dispersion. A covered cell keeps its whole layer, and no barrier to getting through that is counted. Against 15 barriers of small molecules on Ru, Rh, Ir and NiAl, derived from measurements (three are those of functionals that match molecular beams, one of them RPBE), the mean absolute error was 0.41 eV (46% of the mean size) in rev-vdW-DF2, 0.50 (55%) in r²SCAN+rVV10, 0.35 (39%) in optB88-vdW and 0.16 (18%) in RPBE. On average rev-vdW-DF2 put the 7 from the gas 0.56 eV (77%) too low, the 5 splittings on the surface 0.29 eV (31%) too low and the 3 recombinations 0.28 eV (22%) too high. In rev-vdW-DF2, 29 differences between them of over 0.2 eV (0.87 on average) were 58% off, and 86% had the right sign. So rev-vdW-DF2 missed our pass mark (0.2 eV and 25%, with differences under 50% off and 85% right in sign). RPBE met it. Trends between faces are barely tested. No measured case had a halogen, a precursor or a large ligand, or was on Mo or a silicide. That check is of clean faces. Among spectators only two values were checked, water's binding among O on Ru and CO's barrier to burning among O on Rh (with 0.44 of a layer, against the measured 0.5), and the mean absolute error was 0.18 eV (20% of the mean size) in rev-vdW-DF2, 0.33 (37%) in r²SCAN+rVV10, 0.18 (21%) in optB88-vdW and 0.27 (30%) in RPBE. These are too few for a pass."], "members": [{"member": "none", "note": "The saddle's mode hardly changes the reacting O–H or H–F distance, so it's mainly another motion, such as a turn, a slide or an approach to the slab.", "rev-vdW-DF2": 0.29, "r²SCAN+rVV10": 0.33, "optB88-vdW": 0.28, "RPBE": 0.39}, {"member": "F*, 14 in the cell, or 12.8 a nm²", "note": "Its own record lists doubts. ", "rev-vdW-DF2": 0.67, "r²SCAN+rVV10": 0.2, "optB88-vdW": 0.63, "RPBE": 1.03}], "agreement": {"margin": 0.05, "all methods but RPBE": {"on_each_member's_sign": {"agree": 2, "disagree": 0}, "on_each_pair's_order": {"agree": 0, "disagree": 1}}, "all methods": {"on_each_member's_sign": {"agree": 2, "disagree": 0}, "on_each_pair's_order": {"agree": 0, "disagree": 1}}, "r²SCAN+rVV10 against rev-vdW-DF2": {"on_each_member's_sign": {"agree": 2, "disagree": 0}, "on_each_pair's_order": {"agree": 0, "disagree": 1}, "mean_difference": -0.215, "mean_absolute_difference_as_percent_of_the_mean_size": 53.1, "mean_absolute_difference_in_changes_between_members_as_percent_of_their_mean_size": 134.2}, "optB88-vdW against rev-vdW-DF2": {"on_each_member's_sign": {"agree": 2, "disagree": 0}, "on_each_pair's_order": {"agree": 1, "disagree": 0}, "mean_difference": -0.025, "mean_absolute_difference_as_percent_of_the_mean_size": 5.2, "mean_absolute_difference_in_changes_between_members_as_percent_of_their_mean_size": 7.9}, "RPBE against rev-vdW-DF2": {"on_each_member's_sign": {"agree": 2, "disagree": 0}, "on_each_pair's_order": {"agree": 1, "disagree": 0}, "mean_difference": 0.23, "mean_absolute_difference_as_percent_of_the_mean_size": 47.9, "mean_absolute_difference_in_changes_between_members_as_percent_of_their_mean_size": 68.4}}}]}